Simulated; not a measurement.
{"material": "HfAl", "structure_type": "CrB type", "space_group": "Cmcm (63)", "method": "Plane-wave PAW DFT, on a perfect, fully ordered crystal. r²SCAN, PBEsol and RPBE each relaxed it at 0 K within its space group, and searched its primitive cell for a lower electronic or magnetic state. Each keeps its own lattice. The main method is r²SCAN, whose lattice and moments any further method takes, with no such search. Spin–orbit coupling is left out unless it's named. The linearised Boltzmann equation was solved with harmonic phonons and their couplings from density-functional perturbation theory. It leaves out thermal expansion, anharmonicity, defects, and scattering by other electrons or by spins. A mean resistivity is that of the mean conductivity. A mean free path is the Fermi surface's ρλ over the resistivity, unless it's weighted by the current.", "lab_check": "This method missed its lab check. At room temperature the main method differed from the measured phonon-limited resistivities of 10 compounds by a factor of 1.6 on average (7 too low). Studies of one compound can differ by 70%. It differed from 16 less certain values, most of which include defects' resistance, by a factor of 1.9 on average (15 too low).", "conventional_cell_by_method": {"r²SCAN": {"a_A": 3.2501, "b_A": 10.82, "c_A": 4.2713}, "PBEsol": {"a_A": 3.2163, "b_A": 10.7939, "c_A": 4.262}, "RPBE": {"a_A": 3.2793, "b_A": 10.9578, "c_A": 4.3289}}, "primitive_cell_in_r²SCAN": {"vectors_A": [[1.6251, -5.41, 0.0], [1.6251, 5.41, 0.0], [0.0, 0.0, 4.2713]], "fractional_sites": [["Hf", 0.8372, 0.1628, 0.25], ["Hf", 0.1628, 0.8372, 0.75], ["Al", 0.5702, 0.4298, 0.25], ["Al", 0.4298, 0.5702, 0.75]]}, "by_method": {"r²SCAN": {"resistivity_uohm_cm": {"295 K": {"along a": 14.7, "along b": 40.9, "along c": 34.9, "mean": 24.8}, "373 K": {"along a": 18.8, "along b": 52.2, "along c": 44.7, "mean": 31.6}, "673 K": {"along a": 33.3, "along b": 94.7, "along c": 81.2, "mean": 56.7}}, "at_295_K": {"mean_free_path_nm": {"along a": 4.81, "along b": 5.21, "along c": 5.72}, "current_weighted_mean_free_path_nm": {"along a": 5.54, "along b": 5.3, "along c": 6.1}}, "on_the_0_K_Fermi_surface": {"electron_phonon_coupling": 0.439, "transport_coupling": {"along a": 0.576, "along b": 0.465, "along c": 0.458}, "log_mean_phonon_meV": 13.4, "squared_plasma_energy_eV2": {"along a": 42.6, "along b": 12.7, "along c": 14.6}}}, "PBEsol": {"resistivity_uohm_cm": {"295 K": {"along a": 16.4, "along b": 48.6, "along c": 38.9, "mean": 28.0}, "373 K": {"along a": 20.8, "along b": 61.9, "along c": 49.6, "mean": 35.5}, "673 K": {"along a": 36.9, "along b": 112.0, "along c": 90.1, "mean": 63.7}}, "at_295_K": {"mean_free_path_nm": {"along a": 4.31, "along b": 4.36, "along c": 5.08}, "current_weighted_mean_free_path_nm": {"along a": 4.98, "along b": 4.46, "along c": 5.46}}, "on_the_0_K_Fermi_surface": {"electron_phonon_coupling": 0.461, "transport_coupling": {"along a": 0.598, "along b": 0.495, "along c": 0.48}, "log_mean_phonon_meV": 12.6, "squared_plasma_energy_eV2": {"along a": 39.8, "along b": 11.5, "along c": 13.8}}}, "RPBE": {"resistivity_uohm_cm": {"295 K": {"along a": 16.9, "along b": 47.9, "along c": 39.6, "mean": 28.5}, "373 K": {"along a": 21.5, "along b": 61.2, "along c": 50.6, "mean": 36.3}, "673 K": {"along a": 38.2, "along b": 110.0, "along c": 91.6, "mean": 65.0}}, "at_295_K": {"mean_free_path_nm": {"along a": 4.27, "along b": 4.52, "along c": 5.06}, "current_weighted_mean_free_path_nm": {"along a": 4.94, "along b": 4.61, "along c": 5.41}}, "on_the_0_K_Fermi_surface": {"electron_phonon_coupling": 0.455, "transport_coupling": {"along a": 0.591, "along b": 0.484, "along c": 0.477}, "log_mean_phonon_meV": 12.4, "squared_plasma_energy_eV2": {"along a": 38.2, "along b": 11.4, "along c": 13.4}}}, "r²SCAN with spin–orbit coupling": {"resistivity_uohm_cm": {"295 K": {"along a": 14.8, "along b": 41.9, "along c": 36.3, "mean": 25.2}, "373 K": {"along a": 18.8, "along b": 53.7, "along c": 46.5, "mean": 32.2}, "673 K": {"along a": 33.6, "along b": 97.7, "along c": 84.8, "mean": 57.9}}, "at_295_K": {"mean_free_path_nm": {"along a": 4.78, "along b": 5.15, "along c": 5.71}, "current_weighted_mean_free_path_nm": {"along a": 5.5, "along b": 5.22, "along c": 6.07}}, "on_the_0_K_Fermi_surface": {"electron_phonon_coupling": 0.434, "transport_coupling": {"along a": 0.569, "along b": 0.46, "along c": 0.453}, "log_mean_phonon_meV": 13.5, "squared_plasma_energy_eV2": {"along a": 42.0, "along b": 12.3, "along c": 13.9}}}}, "mean_resistivity_at_295_K": {"range_across_methods_as_percent_of_their_mean": 14.0, "over_copper's_in_the_same_functional": {"r²SCAN": 15.0, "PBEsol": 17.3, "RPBE": 15.3, "r²SCAN with spin–orbit coupling": 15.2}}, "convergence_in_r²SCAN_at_295_K": {"meshes": {"electrons": [20, 20, 15], "phonons": [5, 5, 3], "scattering": [20, 20, 16]}, "compared_with": "only a scattering mesh of half the divisions", "largest_change_of_the_resistivity_along_an_axis_percent": -0.4}, "run_times": ["r²SCAN relaxation of the crystal, with a search for lower electronic states, in the DFT code (4 atoms): 116 s on 16 vCPUs (AMD EPYC).", "PBEsol relaxation of the crystal, with a search for lower electronic states, in the DFT code (4 atoms): 92 s on 32 vCPUs (AMD EPYC).", "RPBE relaxation of the crystal, with a search for lower electronic states, in the DFT code (4 atoms): 88 s on 32 vCPUs (AMD EPYC).", "r²SCAN phonons and phonon-limited resistivity, in the DFT code, 2 runs (4 atoms): 1,575 to 1,722 s each on 32 vCPUs (AMD EPYC).", "PBEsol phonons and phonon-limited resistivity, in the DFT code, 2 runs (4 atoms): 599 to 861 s each on 32 vCPUs (AMD EPYC).", "RPBE phonons and phonon-limited resistivity, in the DFT code, 2 runs (4 atoms): 1,190 to 1,289 s each on 32 vCPUs (AMD EPYC).", "r²SCAN with spin–orbit coupling phonons and phonon-limited resistivity, in the DFT code (4 atoms): 11,763 s on 32 vCPUs (AMD EPYC).", "phonons and phonon-limited resistivity in the DFT code, with no result as it passed its time limit: 18,004 s on 32 vCPUs (AMD EPYC).", "r²SCAN with spin–orbit coupling phonons and phonon-limited resistivity, in the DFT code (4 atoms): 474 s on one H200."]}